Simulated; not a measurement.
{"formula": "La5Ru2Pt2", "space_group": "Cmce", "property": "Bader charges", "method": {"name": "r²SCAN, with Bader's analysis of the density", "program": "our DFT code", "known_error": "In our tests on over 100 crystals, our DFT code's and VASP's mean charges of an element differed by 0.01 e in the median, and by about 0.3 e at most, in perchlorates, where our DFT code's match a calculation with all the electrons."}, "notes": ["Sites are numbered by element in the order of the structure's list, and are given only where an element's atoms differ by 0.05 e or more.", "A Bader charge is not an oxidation state: in a salt it's usually smaller, and in an alloy it also counts how the atoms share the space.", "Our own script averages the atoms' charges, and gives any maximum of the density on a bond between two like atoms of a non-metal or metalloid to those atoms.", "Electrons between the atoms, as in an electride, count as an atom's unless the density has a maximum there.", "The values leave out spin–orbit coupling."], "values": {"mean_charges_e": {"La": 1.27, "Ru": -1.54, "Pt": -1.62}, "charges_of_unlike_sites_e": {"La1": 1.09, "La2": 1.31}, "mean_basin_volumes_Å3": {"La": 22.4, "Ru": 26.5, "Pt": 32.2}}, "structure": {"cell": {"a": 15.045, "b": 7.834, "c": 7.78}, "sites": [["La", "4a", 0, 0, 0], ["La", "16g", 0.1325, 0.1719, 0.3335], ["Ru", "8f", 0, 0.1375, 0.6354], ["Pt", "8d", 0.2069, 0, 0]], "relaxed_in": "r²SCAN", "starting_structure": "a calculated one from the Alexandria database"}, "ground_state": {"method": "r²SCAN", "program": "our DFT code", "energy_above_hull_meV_per_atom": 66, "magnetic_order": "none"}, "run_times": {"this_property": ["Our DFT code, r²SCAN single point with Bader charges (18 atoms, 200 k-points): 26 s on 16 vCPUs (Intel Xeon)."]}}